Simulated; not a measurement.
{"formula": "Mn2Nb3VO12", "space_group": "Pc", "property": "orbital make-up of the electronic states", "method": {"name": "r²SCAN+U (U = 1.7 eV on Mn and 1 eV on V), with Löwdin's projections of the states", "program": "our DFT code", "known_error": "In our tests on eleven compounds of Cr to Ni, VASP's U, which acts on other orbitals than our DFT code's, gave the d states 1 to 9 points more of the valence edge, in one made the lowest empty state another band's, and moved the d states' centre up by up to 0.4 eV and the anion's p down by up to 0.6 in the five where those were compared, while another choice of orbitals often changes a share by 10 to 60% of itself."}, "notes": ["Our DFT code projects the states on free atoms' orbitals, made orthogonal by Löwdin's method, and our own script averages over energy, so counts and shares are approximate.", "A shell's centre is the mean energy of the middle 80% of its filled states, over all its element's atoms, and its marks are the means around their 10% and 90% points. Its count includes its share of the bonds, so a formally empty shell has one too.", "What a shell has below the lowest energy that is counted, as in the 2s bands of N, O and F, is left out, so its count can be short.", "Energies are from the valence-band top, and states are counted down to −12 eV. A shell may have gaps between its marks, so its centre is a mean and needn't be a level. Weight in a distant band can pull a mark far out, and the centre too.", "The U lowers the filled states of the shell that it acts on and raises the empty ones, so these figures depend on its size.", "The shares of the highest filled and the lowest empty state are means over any states that are degenerate with them. Those within 0.3 eV can differ, since a flatter band nearby can outweigh that state.", "The rest of the states lies in shells that aren't named, such as most elements' outer s, or in no orbital, as between the atoms. Most metals' empty p shells aren't projected on, so their neighbours' counts and shares take in part of that weight.", "The remaining notes are on the crystal's structure and ground state.", "In our tests on oxides of divalent Mn or Ni, the gap in r²SCAN with a U was mostly too narrow, by up to 1.8 eV.", "r²SCAN+U can choose the wrong magnetic order, or give one to a crystal that really has none."], "caution": "The crystal's structure or ground state is in some doubt; see the notes after the results.", "values": {"filled_shells": {"Mn 3d": {"electrons_per_atom": 5.1, "centre_eV": -2.36, "lower_mark_eV": -5.1, "upper_mark_eV": -0.4}, "Nb 4d": {"electrons_per_atom": 2.5, "centre_eV": -4.84, "lower_mark_eV": -6.2, "upper_mark_eV": -2.4}, "V 3d": {"electrons_per_atom": 2.8, "centre_eV": -4.53, "lower_mark_eV": -6.0, "upper_mark_eV": -1.9}, "O 2p": {"electrons_per_atom": 4.9, "centre_eV": -3.69, "lower_mark_eV": -5.9, "upper_mark_eV": -1.8}}, "shares_within_0.3_eV_of_the_valence_band_top_percent": {"Mn 3d": 50, "O 2p": 38, "Nb 4d": 6, "V 3d": 2, "the rest": 4}, "shares_within_0.3_eV_of_the_conduction_band_bottom_percent": {"V 3d": 69, "O 2p": 20, "Nb 4d": 6, "Mn 3d": 2, "the rest": 3}, "shares_of_the_highest_filled_state_percent": {"Mn 3d": 47, "O 2p": 41, "Nb 4d": 6, "V 3d": 3, "the rest": 3}, "shares_of_the_lowest_empty_state_percent": {"V 3d": 70, "O 2p": 19, "Nb 4d": 6, "Mn 3d": 1, "the rest": 4}, "other_spins_edge_below_the_valence_band_top_eV": 1.45, "other_spins_edge_above_the_conduction_band_bottom_eV": 0.26, "top_and_bottom_have_opposite_spins": false}, "structure": {"cell": {"a": 5.011, "b": 14.291, "c": 5.754, "beta": 90.25}, "sites": [["Mn", "2a", 0, 0.2442, 0], ["Mn", "2a", 0.4949, 0.2437, 0.6364], ["Nb", "2a", 0.0051, 0.4104, 0.5025], ["Nb", "2a", 0.4891, 0.0834, 0.1425], ["Nb", "2a", 0.5058, 0.41, 0.1309], ["V", "2a", 0.9855, 0.0877, 0.5018], ["O", "2a", 0.1466, -0.0003, 0.1713], ["O", "2a", 0.1542, 0.3284, 0.703], ["O", "2a", 0.1849, 0.3464, 0.2186], ["O", "2a", 0.2844, 0.1472, 0.4174], ["O", "2a", 0.3314, 0.4948, 0.442], ["O", "2a", 0.3498, 0.1663, 0.9356], ["O", "2a", 0.6563, 0.3283, 0.9308], ["O", "2a", 0.6608, 0.0093, 0.4513], ["O", "2a", 0.6838, 0.3458, 0.4175], ["O", "2a", 0.8067, 0.1495, 0.2257], ["O", "2a", 0.8315, 0.4943, 0.1925], ["O", "2a", 0.851, 0.1611, 0.6928]], "relaxed_in": "r²SCAN+U (U = 1.7 eV on Mn and 1 eV on V)", "starting_structure": "a calculated one from the Open Quantum Materials Database"}, "ground_state": {"method": "r²SCAN+U", "program": "our DFT code", "energy_above_hull_meV_per_atom": 8, "magnetic_order": "ferromagnetic", "kind_of_order_is_decided_in_this_method": false}, "notes_on_the_results": {"notes": ["The remaining notes are on the crystal's structure and ground state.", "The magnetic order is undecided, since the lowest states are too close to rank with confidence.", "The gap depends on the order: in r²SCAN+U and on the same k-points, another state, with opposed spins and no net moment, has a gap that is 0.20 eV wider."]}, "run_times": {"this_property": ["Our DFT code, r²SCAN+U single point with density of states (36 atoms, 75 k-points, 440-point k-mesh for the density of states, spin-polarised): 7.3 min on 16 vCPUs (AMD EPYC)."]}}